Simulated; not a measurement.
{"formula": "Ta4NbC4", "space_group": "I4/m", "property": "vacancy", "of": {"defect": "C vacancy", "charge": 0}, "method": {"name": "r²SCAN supercell, relaxed in a fixed cell", "program": "dft", "known_error": "In 25 pure metals the vacancy's energy was 0.3 eV from the measured one on average and up to 1.1 eV off; no alloy or metallic compound was checked, and of magnetic compounds only two oxides, whose O vacancies were 0.3 and 0.9 eV too high."}, "notes": ["It is in a supercell of 72 atoms that repeats every 9.9 Å.", "In the compound the chemical potential of C is at most its element's, and wherever it is lower, the vacancy costs less by as much.", "The values leave out spin–orbit coupling."], "caution": "Some of these results are doubtful; see the notes after them.", "values": {"formation_energy_with_its_atom_put_in_its_element_eV": 1.54, "the_same_with_no_atom_moved_eV": 1.74, "element_as": "graphite (space group P6_3/mmc)", "change_of_net_moment_muB": 0.0}, "structure": {"cell": {"a": 6.993, "c": 4.475}, "sites": [["Ta", "8h", 0.1924, 0.3918, 0], ["Nb", "2a", 0, 0, 0], ["C", "8h", 0.0987, 0.6979, 0]], "relaxed_in": "r²SCAN", "starting_structure": "a calculated one from the Alexandria database"}, "ground_state": {"method": "r²SCAN", "program": "dft", "energy_above_hull_meV_per_atom": 11, "magnetic_order": "none"}, "notes_on_the_results": {"notes": ["The energy with no atom moved is rough, since it adds the gain by relaxing as found on the relaxation's coarser k-points.", "Relaxing moves the nearest atoms: 5 Ta by 0.04 Å outwards on average; 1 Nb by 0.03 Å outwards.", "The final run's finer k-points raised the vacancy's energy by 0.10 eV, which is included. A learned potential (PET-OMat) gave DFT its first guess, and found no other low minimum by pushing the atoms around this vacancy."]}, "run_times": {"this_property": ["The learned potential PET-OMat, relaxations of a supercell with a vacancy (71 atoms, 1 defect position): 23 s on 16 vCPUs (AMD EPYC).", "r²SCAN relaxation in a fixed cell, 2 runs (16 k-points): 33 s (72 atoms, 4 steps) and 41 s (71 atoms, 6 steps) on 16 vCPUs (AMD EPYC).", "r²SCAN single point, 5 runs: from 19 s (71 atoms, 16 k-points) to 2.5 min (71 atoms, 200 k-points) on 16 vCPUs (AMD EPYC), summing to 4.6 min.", "r²SCAN single point (9 atoms, 128 k-points): 13 s on 4 vCPUs (AMD EPYC).", "Together these used 1.7 vCPU-hours.", "Its runs, timed or not, include those on the perfect crystal, but not any shared ones behind its element's energy."]}}